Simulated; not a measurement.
{"formula": "Mg7In2Ga", "space_group": "P3m1", "property": "plasma frequency and Fermi velocity", "method": {"name": "r²SCAN", "program": "The DFT code and BoltzTraP2 26.3.1", "known_error": "In our tests on 28 metals, its plasma frequencies missed the measured ones by 13% in the median and were mostly too high, most of all in the magnets Fe and FeSn, at 1.7 and 2.6 times the measured."}, "notes": ["BoltzTraP2 interpolated the bands from 1791 irreducible k-points. The sums over the Fermi surface are at 300 K, without spin–orbit coupling. The plasma frequency is Drude's, unscreened. All electrons are taken to have one mean free path λ, which isn't calculated. Correlations that make electrons heavier are left out."], "values": {"plasma_frequency_eV": 4.55, "rms_fermi_velocity_1e5_m_per_s": 7.58, "resistivity_times_mean_free_path_1e-16_ohm_m2": 18.9, "lowest_plasma_frequency_eV": 4.09, "highest_plasma_frequency_eV": 4.76, "resistivity_times_mean_free_path_along_best_axis_1e-16_ohm_m2": 17.2, "resistivity_times_mean_free_path_along_worst_axis_1e-16_ohm_m2": 23.6}, "structure": {"cell": {"a": 4.798, "c": 11.667}, "sites": [["Mg", "1a", 0, 0, 0], ["Mg", "1a", 0, 0, 0.2536], ["Mg", "1a", 0, 0, 0.5155], ["Mg", "1b", "1/3", "2/3", 0.1442], ["Mg", "1b", "1/3", "2/3", 0.677], ["Mg", "1c", "2/3", "1/3", 0.347], ["Mg", "1c", "2/3", "1/3", 0.847], ["In", "1a", 0, 0, 0.7583], ["In", "1b", "1/3", "2/3", 0.4144], ["Ga", "1c", "2/3", "1/3", 0.0963]], "relaxed_in": "r²SCAN", "starting_structure": "a calculated one from the Alexandria database"}, "ground_state": {"method": "r²SCAN", "program": "dft", "energy_above_hull_meV_per_atom": 47, "magnetic_order": "none"}, "notes_on_the_results": {"notes": ["The plasma frequency is 4.76 eV in the ab plane and 4.09 along c, with a root mean square of 4.55. On their own k-mesh, these sums have 0.32 states per eV and atom at the Fermi level.", "The resistivity times λ is 17.2 × 10⁻¹⁶ Ω m² in the ab plane and 23.6 along c, with a harmonic mean of 18.9."]}, "run_times": {"this_property": ["r²SCAN single point with band energies (10 atoms, 243 k-points, bands at 50 k-points): 23 s on 4 vCPUs (AMD EPYC).", "r²SCAN single point with band energies, 8 runs (10 atoms, 243 k-points): from 11 s (bands at 119 k-points) to 64 s (bands at 1,791 k-points) on 16 vCPUs (AMD EPYC), summing to 3.3 min.", "BoltzTraP2, band interpolation and Boltzmann transport, 5 runs (10 atoms, 9 bands): from 9 s (50 irreducible k-points) to 31 s (1,791 irreducible k-points) on 4 vCPUs (AMD EPYC), summing to 76 s.", "Together these used 60 vCPU-minutes."]}}